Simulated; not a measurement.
{"material": "amorphous Zr₀.₆Al₀.₄O₁.₈ on Si", "family": "amorphous insulators on silicon, germanium and other cubic channels", "design": {"channel": "Si", "host": "Zr", "guest": "Al", "share": 0.4, "nitrogen": 0}, "what": "one cell of amorphous Zr₀.₆Al₀.₄O₁.₈", "formula": "Al16Zr24O72", "method": "Quenched from the melt with the learned potential PET-MAD, which also gave the vibrations, and relaxed with its cell in r²SCAN (our DFT code). The gap with vibrations is from one snapshot, so its difference from the gap at rest is noisy. A gap is at Γ. It passes over one filled level for every 20 anions, and up to as many empty ones that are spread over fewer than ten atoms. The optical permittivity is from r²SCAN in VASP.", "check_against_measurements": {"summary": "This method failed its check, against internal photoemission from one group on 12 channels and photoemission from seven groups on silicon. Between channels, a change in the insulator's conduction edge over the channel's valence edge was 0.68 eV off (root mean square), where 0.5 was allowed and predicting no change gives 0.70. A change of insulator was 0.69 eV off for electrons, against 0.64, and 0.87 for holes, against 0.92. Without silica, both were about twice as far off as predicting no change. Against internal photoemission, the conduction edges of insulators other than silica lay 0.5 eV too low on silicon, on average, and 0.5 eV too high on germanium. Barriers for holes were 0.7 eV too high on average, and Al₂O₃'s and HfO₂'s on silicon 0.9 to 2.3 eV too high. Nine of the alloy channels weren't compared, SiGe among them. The channel's gap, which the barrier for electrons subtracts, is unchecked, as are the density, the permittivity and the bonds.", "properties": {}}, "caveats": ["By our own rule, a cell is partly crystallised if its cations' strongest Bragg peak is over half a perfect crystal's. Glassy ones have 0.15 to 0.4 of it, and some lie between.", "The hybrid's gaps of these glasses can miss those of real films by about 2 eV either way. Silica's is 9.9 eV against a measured 8.9 (Afanas'ev and Stesmans, 2000)."], "quench_ps": 14.1, "partly_crystallised": false, "density_g_cm3": 4.586, "optical_permittivity_zz": 3.944, "gap_ev": {"r2scan": 4.356, "hse06": 5.462, "dielectric_dependent_pbe0": 6.267, "dielectric_dependent_pbe0_with_vibrations": 6.061}, "cations": {"Al": {"anions_around": 4.75, "median_bond_angstrom": 1.816}, "Zr": {"anions_around": 6.5, "median_bond_angstrom": 2.132}}, "largest_force_left_ev_angstrom": 0.024, "structure_from_learned_potential": {"lattice_angstrom": [[11.12, 0.0, 0.0], [0.0, 11.12, 0.0], [0.0, 0.0, 11.12]], "sites_fractional": [["O", 0.5736, 0.0662, 0.0808], ["O", 0.9048, 0.7723, 0.8419], ["O", 0.8041, 0.0668, 0.163], ["O", 0.3797, 0.2178, 0.1666], ["Zr", 0.9104, 0.9587, 0.8651], ["Zr", 0.0317, 0.0111, 0.1329], ["Al", 0.6354, 0.9112, 0.8042], ["Zr", 0.8412, 0.4285, 0.0589], ["O", 0.5649, 0.5677, 0.561], ["O", 0.2706, 0.8928, 0.5176], ["O", 0.1342, 0.4874, 0.7768], ["Zr", 0.648, 0.7294, 0.4894], ["O", 0.7561, 0.9485, 0.701], ["O", 0.8108, 0.6171, 0.0164], ["O", 0.9633, 0.946, 0.2975], ["Zr", 0.7879, 0.0043, 0.329], ["Al", 0.4415, 0.1472, 0.0429], ["O", 0.8222, 0.4762, 0.2314], ["O", 0.9837, 0.8387, 0.5242], ["Al", 0.8963, 0.5899, 0.5235], ["O", 0.3561, 0.7187, 0.6589], ["Al", 0.8721, 0.9363, 0.5874], ["O", 0.1726, 0.3844, 0.297], ["Zr", 0.4603, 0.6895, 0.8109], ["O", 0.0496, 0.6376, 0.9418], ["O", 0.6337, 0.2718, 0.1925], ["Zr", 0.9815, 0.3246, 0.27], ["O", 0.7125, 0.8536, 0.2338], ["O", 0.5063, 0.2797, 0.9795], ["O", 0.662, 0.4547, 0.041], ["O", 0.325, 0.7273, 0.9427], ["O", 0.4796, 0.5618, 0.9584], ["O", 0.6142, 0.6281, 0.3404], ["Al", 0.7022, 0.1645, 0.0991], ["O", 0.4419, 0.0407, 0.5819], ["O", 0.2961, 0.5201, 0.4786], ["O", 0.8172, 0.3589, 0.731], ["O", 0.7515, 0.2518, 0.9737], ["O", 0.0053, 0.0943, 0.9731], ["Zr", 0.2711, 0.9018, 0.9465], ["Zr", 0.1405, 0.9047, 0.6666], ["Zr", 0.7051, 0.5079, 0.6767], ["O", 0.0246, 0.4557, 0.1325], ["Zr", 0.3424, 0.8465, 0.3285], ["O", 0.0919, 0.1721, 0.2193], ["O", 0.8112, 0.2621, 0.3633], ["O", 0.4788, 0.8242, 0.4523], ["O", 0.2725, 0.225, 0.4698], ["Zr", 0.763, 0.6506, 0.2228], ["O", 0.3696, 0.2281, 0.7506], ["Zr", 0.1386, 0.4855, 0.9965], ["Al", 0.6516, 0.2556, 0.3492], ["Zr", 0.9976, 0.774, 0.3542], ["O", 0.8499, 0.1414, 0.8156], ["O", 0.5722, 0.0679, 0.7765], ["O", 0.5283, 0.8385, 0.9081], ["O", 0.9335, 0.5542, 0.6953], ["Zr", 0.2537, 0.2142, 0.285], ["Al", 0.6459, 0.595, 0.9719], ["O", 0.8309, 0.6852, 0.3955], ["Zr", 0.1975, 0.5647, 0.322], ["Zr", 0.6139, 0.8832, 0.0795], ["O", 0.3689, 0.0622, 0.9333], ["Al", 0.3014, 0.0615, 0.5001], ["O", 0.4662, 0.4789, 0.198], ["O", 0.9485, 0.8818, 0.0368], ["O", 0.6445, 0.6247, 0.8146], ["Zr", 0.4068, 0.3705, 0.8444], ["O", 0.8511, 0.0739, 0.5051], ["O", 0.9727, 0.3687, 0.9128], ["O", 0.9048, 0.2651, 0.1177], ["Zr", 0.6316, 0.0393, 0.5689], ["Al", 0.4062, 0.0763, 0.7678], ["O", 0.3686, 0.6506, 0.3054], ["O", 0.0233, 0.2544, 0.4391], ["Al", 0.0075, 0.6655, 0.7868], ["O", 0.6886, 0.2061, 0.6074], ["O", 0.5899, 0.3843, 0.7693], ["O", 0.5463, 0.3527, 0.4091], ["Zr", 0.482, 0.5128, 0.3984], ["Al", 0.542, 0.3737, 0.1092], ["Zr", 0.8647, 0.2656, 0.5466], ["Al", 0.9338, 0.7261, 0.0124], ["Al", 0.4088, 0.8632, 0.6034], ["Al", 0.9144, 0.2176, 0.945], ["O", 0.6116, 0.6928, 0.0961], ["O", 0.1725, 0.0795, 0.5988], ["O", 0.9812, 0.9791, 0.6967], ["O", 0.7718, 0.6688, 0.6057], ["Al", 0.9872, 0.41, 0.7537], ["O", 0.7301, 0.9277, 0.9385], ["O", 0.1928, 0.9444, 0.1035], ["Zr", 0.685, 0.23, 0.7944], ["O", 0.3283, 0.934, 0.7471], ["O", 0.1217, 0.906, 0.8538], ["O", 0.5562, 0.8354, 0.6747], ["O", 0.032, 0.2963, 0.6529], ["Al", 0.1319, 0.2248, 0.552], ["O", 0.1218, 0.716, 0.688], ["O", 0.7295, 0.8963, 0.4815], ["O", 0.0426, 0.5909, 0.4369], ["O", 0.233, 0.5806, 0.1306], ["Zr", 0.4053, 0.6443, 0.1123], ["O", 0.3088, 0.0334, 0.3399], ["O", 0.6315, 0.0989, 0.3882], ["Zr", 0.2395, 0.5779, 0.648], ["O", 0.4283, 0.8355, 0.1602], ["O", 0.1745, 0.7617, 0.3187], ["O", 0.3751, 0.5223, 0.7502], ["O", 0.9365, 0.7094, 0.1855], ["O", 0.8194, 0.4484, 0.5201], ["O", 0.2753, 0.3805, 0.9658]]}, "structure_after_r2scan": {"lattice_angstrom": [[11.09, -0.095, 0.205], [-0.095, 11.226, -0.051], [0.205, -0.051, 10.979]], "sites_fractional": [["O", 0.5684, 0.0641, 0.0826], ["O", 0.9017, 0.7722, 0.8431], ["O", 0.8017, 0.0669, 0.1599], ["O", 0.3951, 0.2348, 0.1617], ["Zr", 0.9021, 0.9603, 0.8652], ["Zr", 0.0347, 0.0126, 0.1243], ["Al", 0.6305, 0.9124, 0.8046], ["Zr", 0.8309, 0.423, 0.0701], ["O", 0.5644, 0.5717, 0.5682], ["O", 0.2748, 0.8943, 0.5167], ["O", 0.1328, 0.4872, 0.7767], ["Zr", 0.6491, 0.731, 0.4969], ["O", 0.7575, 0.9479, 0.7025], ["O", 0.8091, 0.6104, 0.019], ["O", 0.9635, 0.9469, 0.292], ["Zr", 0.7873, 0.0005, 0.3251], ["Al", 0.4428, 0.145, 0.0374], ["O", 0.8037, 0.4819, 0.2362], ["O", 0.9858, 0.8432, 0.5204], ["Al", 0.8961, 0.5908, 0.5195], ["O", 0.3573, 0.7194, 0.6624], ["Al", 0.8754, 0.9405, 0.5857], ["O", 0.1789, 0.3814, 0.2957], ["Zr", 0.4639, 0.6827, 0.8079], ["O", 0.048, 0.6396, 0.9393], ["O", 0.6361, 0.2715, 0.1957], ["Zr", 0.9923, 0.3163, 0.2673], ["O", 0.707, 0.8548, 0.2323], ["O", 0.5129, 0.2729, 0.9679], ["O", 0.6525, 0.4482, 0.0424], ["O", 0.3231, 0.7182, 0.9408], ["O", 0.4775, 0.5561, 0.9577], ["O", 0.6113, 0.6335, 0.3443], ["Al", 0.6977, 0.1598, 0.1021], ["O", 0.4469, 0.0427, 0.5804], ["O", 0.2946, 0.5196, 0.4795], ["O", 0.8168, 0.3602, 0.7371], ["O", 0.7524, 0.2527, 0.9814], ["O", 0.0051, 0.0952, 0.9652], ["Zr", 0.2768, 0.8938, 0.9401], ["Zr", 0.1401, 0.9038, 0.6661], ["Zr", 0.7073, 0.5077, 0.677], ["O", 0.0205, 0.4572, 0.1407], ["Zr", 0.3436, 0.8443, 0.3323], ["O", 0.1028, 0.1701, 0.2142], ["O", 0.8193, 0.2679, 0.3649], ["O", 0.4806, 0.8227, 0.4518], ["O", 0.2779, 0.2267, 0.4694], ["Zr", 0.7591, 0.6538, 0.2214], ["O", 0.3704, 0.2277, 0.7488], ["Zr", 0.1325, 0.4877, 0.9949], ["Al", 0.659, 0.2608, 0.3533], ["Zr", 0.9981, 0.7764, 0.3483], ["O", 0.8434, 0.1418, 0.8188], ["O", 0.5722, 0.0677, 0.7769], ["O", 0.5173, 0.8408, 0.9071], ["O", 0.9325, 0.5532, 0.6966], ["Zr", 0.2616, 0.2151, 0.2847], ["Al", 0.6443, 0.5871, 0.9738], ["O", 0.8312, 0.6872, 0.3944], ["Zr", 0.1976, 0.5626, 0.3221], ["Zr", 0.6046, 0.8797, 0.0817], ["O", 0.3655, 0.0619, 0.9323], ["Al", 0.3087, 0.0644, 0.4991], ["O", 0.4606, 0.4759, 0.2036], ["O", 0.9429, 0.8847, 0.0348], ["O", 0.6474, 0.625, 0.8174], ["Zr", 0.4057, 0.3708, 0.8422], ["O", 0.8503, 0.0762, 0.5065], ["O", 0.9713, 0.3711, 0.9155], ["O", 0.9113, 0.2628, 0.1172], ["Zr", 0.6389, 0.0438, 0.5723], ["Al", 0.4066, 0.0782, 0.7646], ["O", 0.3685, 0.6527, 0.3058], ["O", 0.0301, 0.2475, 0.4399], ["Al", 0.0039, 0.6676, 0.7846], ["O", 0.6911, 0.2096, 0.613], ["O", 0.5885, 0.3869, 0.7668], ["O", 0.5539, 0.3588, 0.4143], ["Zr", 0.4825, 0.5135, 0.4006], ["Al", 0.5301, 0.3612, 0.1167], ["Zr", 0.8681, 0.2665, 0.5493], ["Al", 0.9307, 0.7281, 0.0097], ["Al", 0.4108, 0.8632, 0.6039], ["Al", 0.9152, 0.2185, 0.9455], ["O", 0.6078, 0.6912, 0.0943], ["O", 0.1767, 0.0797, 0.5999], ["O", 0.9823, 0.9811, 0.6974], ["O", 0.775, 0.6692, 0.6071], ["Al", 0.9842, 0.4119, 0.7556], ["O", 0.7225, 0.9251, 0.9382], ["O", 0.193, 0.9418, 0.0978], ["Zr", 0.6809, 0.236, 0.8046], ["O", 0.3306, 0.9355, 0.7441], ["O", 0.1255, 0.8985, 0.8525], ["O", 0.5584, 0.8344, 0.6724], ["O", 0.0315, 0.2964, 0.6551], ["Al", 0.1345, 0.2224, 0.5547], ["O", 0.1196, 0.7156, 0.6808], ["O", 0.7313, 0.898, 0.4813], ["O", 0.0401, 0.5921, 0.4311], ["O", 0.23, 0.579, 0.1315], ["Zr", 0.4028, 0.6413, 0.1109], ["O", 0.317, 0.0366, 0.3361], ["O", 0.6391, 0.1042, 0.3899], ["Zr", 0.24, 0.5786, 0.6503], ["O", 0.4254, 0.8338, 0.1558], ["O", 0.1759, 0.7614, 0.3186], ["O", 0.3744, 0.5205, 0.749], ["O", 0.935, 0.713, 0.1805], ["O", 0.8211, 0.4484, 0.522], ["O", 0.2697, 0.3817, 0.9661]]}, "run_times": ["r²SCAN and HSE06 on the channel's crystal in our DFT code (8 atoms): 26 s on 16 vCPUs (Intel Xeon).", "melt, quench and vibrations of the glass with PET-MAD, 6 runs (112 atoms): 2,454 to 3,212 s each on 4 vCPUs (AMD EPYC).", "r²SCAN relaxation of the glass in our DFT code, 6 runs (112 atoms): 98 to 473 s each on 16 vCPUs (AMD EPYC, Intel Xeon).", "levels of the glass in our DFT code, once with HSE06 and twice with dielectric-dependent PBE0, 6 runs (112 atoms): 279 to 484 s each on 16 vCPUs (AMD EPYC, Intel Xeon).", "melt and quench of the insulator on the channel with PET-MAD, 10 runs (216 atoms): 499 to 1,306 s each on 16 vCPUs (AMD EPYC, Intel Xeon).", "r²SCAN relaxation of the stack in our DFT code, 10 runs (216 atoms): 125 to 631 s each on 16 vCPUs (Intel Xeon)."]}